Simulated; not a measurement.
{"formula": "Rb3CdZn2F9", "space_group": "P-3m1", "property": "spin–orbit splittings at the band edges", "method": {"name": "r²SCAN with spin–orbit coupling", "program": "dft", "known_error": "In our tests on 11 semiconductors with no atom heavier than tellurium, r²SCAN's split-off energies were typically 5% under the measured ones (in Carrier and Wei, arXiv:cond-mat/0403409), while its gaps are usually too narrow, and its spin splittings have had only one test against measurement (Sakano et al., arXiv:1205.3005)."}, "notes": ["The bands, and so the gap, were made self-consistent with spin–orbit coupling, with no atom moved.", "The crystal has an inversion, which with time reversal keeps every level twofold, so no band's spins are split.", "The remaining notes are on the crystal's structure and ground state.", "The gap of a halide in r²SCAN is typically 25 to 35% too narrow, by our tests."], "structure": {"cell": {"a": 5.939, "c": 7.294}, "sites": [["Rb", "1a", 0, 0, 0], ["Rb", "2d", "1/3", "2/3", 0.3316], ["Cd", "1b", 0, 0, 0.5], ["Zn", "2d", "1/3", "2/3", 0.8436], ["F", "3e", 0.5, 0, 0], ["F", "6i", 0.1742, 0.8258, 0.6788]], "relaxed_in": "r²SCAN", "starting_structure": "a calculated one from the Alexandria database"}, "values": {"r²SCAN_gap_without_the_coupling_eV": 4.3, "r²SCAN_gap_with_the_coupling_eV": 4.3, "valence_top_at": "A", "conduction_bottom_at": "Γ", "valence_spin_splitting_meV": 0, "valence_spin_splitting_coefficient_α_eV_Å": 0, "conduction_spin_splitting_meV": 0, "conduction_spin_splitting_coefficient_α_eV_Å": 0}, "ground_state": {"method": "r²SCAN", "program": "dft", "energy_above_hull_meV_per_atom": 1, "magnetic_order": "none"}, "notes_on_the_results": {"notes": ["Without the coupling, neither edge is a threefold level that lies clear of the other bands, so no split-off energy is given."]}, "run_times": {"this_property": ["r²SCAN+SOC single point with band energies (15 atoms, 4×4×4 k-mesh, with a search for the band edges over many further k-points): 29 s on 16 vCPUs (Intel Xeon)."]}}